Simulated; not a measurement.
{"formula": "BaTi5O11", "space_group": "P2_1/c", "property": "relaxed structure and ground state", "method": {"name": "r²SCAN+D3", "program": "dft", "in_general": "The crystal is relaxed with density functional theory in a plane-wave PAW code, using r²SCAN+D3, with spin. That is r²SCAN, a meta-GGA functional, with the D3(BJ) correction for dispersion forces. DFT starts from a learned potential's guess (PET-MAD or PET-OMat) where that lies near the starting structure, and from the starting structure too where the guess goes far. A few collinear magnetic orders are tried wherever a moment survives, and the relaxation keeps the starting symmetry unless such an order lowers it. All this is at 0 K, for perfectly ordered crystals, without zero-point energy, spin–orbit coupling or a Hubbard U. D3 adds an attraction between pairs of atoms, whose strength goes by their elements and their numbers of neighbours. It is used with Becke–Johnson damping and without its three-body term. D4 has one, but its pair terms differ too, since they depend on charges and have other fitted numbers. In the binding between layers, chains or molecules, that difference outweighed the triples in about half of 38 crystals that we compared. For some elements the pairs' strength can change abruptly with the number of neighbours, which put steps of up to 75 meV per atom in the energies of their measured crystals as we scaled the cells. Such steps turned up with Cr, Mn, Fe, Co, Ni, Ge, Mo, Tc, Ru, Pd, In, Sn, W, Re, Tl and Pb, though seldom with some of them."}, "values": {"volume_Å3_per_atom": 11.73, "density_g_per_cm3": 4.6, "formation_energy_eV_per_atom": -3.39, "band_gap_eV": 3.13, "least_direct_gap_eV": 3.13, "magnetic_order": "none"}, "structure": {"cell": {"a": 7.519, "b": 14.037, "c": 9.898, "beta": 130.24}, "sites": [["Ba", "4e", 0.0324, 0.0826, 0.2319], ["Ti", "4e", 0.0236, 0.6614, 0.6557], ["Ti", "4e", 0.2398, 0.1752, 0.6895], ["Ti", "4e", 0.2939, 0.6612, 0.0505], ["Ti", "4e", 0.4767, 0.5092, 0.7327], ["Ti", "4e", 0.4907, 0.1742, 0.0703], ["O", "4e", 0.0184, 0.6031, 0.8393], ["O", "4e", 0.013, 0.748, 0.0055], ["O", "4e", 0.2108, 0.5716, 0.6709], ["O", "4e", 0.2348, 0.2399, 0.8714], ["O", "4e", 0.2482, 0.0869, 0.0265], ["O", "4e", 0.2649, 0.7416, 0.8738], ["O", "4e", 0.28, 0.0833, 0.5816], ["O", "4e", 0.2975, 0.5907, 0.227], ["O", "4e", 0.4809, 0.2415, 0.2433], ["O", "4e", 0.4985, 0.0976, 0.9115], ["O", "4e", 0.5065, 0.5748, 0.1054]], "relaxed_in": "r²SCAN+D3", "starting_structure": "a measured one from the Crystallography Open Database", "before_relaxation": {"space_group": "P2_1/c", "cell": {"a": 7.52, "b": 14.02, "c": 9.933, "beta": 130.18}, "sites": [["Ba", "4e", 0.0321, 0.0826, 0.2329], ["Ti", "4e", 0.0246, 0.6621, 0.6569], ["Ti", "4e", 0.238, 0.1732, 0.6899], ["Ti", "4e", 0.2952, 0.6615, 0.0509], ["Ti", "4e", 0.4775, 0.5087, 0.7308], ["Ti", "4e", 0.4879, 0.1755, 0.0722], ["O", "4e", 0.008, 0.6048, 0.8369], ["O", "4e", 0.0165, 0.7495, 0.0032], ["O", "4e", 0.2071, 0.5734, 0.6672], ["O", "4e", 0.2311, 0.2406, 0.872], ["O", "4e", 0.2501, 0.0863, 0.0269], ["O", "4e", 0.2636, 0.7419, 0.8723], ["O", "4e", 0.2767, 0.0854, 0.5824], ["O", "4e", 0.2968, 0.5913, 0.2313], ["O", "4e", 0.4791, 0.2406, 0.2462], ["O", "4e", 0.4925, 0.0975, 0.9101], ["O", "4e", 0.4975, 0.5753, 0.1025]]}}, "measured": ["Measured at an unlisted temperature: a = 7.520 Å, b = 14.020 Å, c = 9.933 Å and β = 130.18° (Tillmanns, Acta Crystallographica B 25, 1444, 1969; COD 2107200). The relaxed volume is 0.3% smaller. In the measured cell, the relaxed fractional coordinates put every atom within 0.07 Å of its measured place."], "notes_on_the_results": {"notes": ["Relaxed BaTi₅O₁₁: space group P2_1/c, 68 atoms in the primitive cell, 11.73 Å³ per atom, 4.60 g/cm³", "Neighbours: Ba has 12 O at 2.67 to 3.32 Å [2 more O at 3.66 to 3.77 Å]. Ti1, Ti2, Ti3 and Ti4 have 6 O at 1.79 to 2.22 Å [TiO₆ octahedron, uneven bonds, angles 77 to 103°]. Ti5 has 6 O at 1.88 to 2.00 Å [TiO₆ octahedron, angles 82 to 98°]. O1, O4, O6 and O8 have 3 Ti at 1.88 to 2.09 Å and 1 Ba at 2.76 to 3.03 Å. O2 has 3 Ti (1 at 1.91, 1 at 1.92 and 1 at 2.22 Å, the nearest two 131° apart) and 1 Ba at 3.20 Å. O3 has 2 Ti at 1.82 and 1.89 Å (162° apart) and 2 Ba at 2.81 and 3.14 Å. O5 has 3 Ti (1 at 1.94, 1 at 2.00 and 1 at 2.10 Å) and 2 Ba at 3.11 and 3.32 Å. O7 and O11 have 2 Ti at 1.79 to 1.93 Å (103 to 104° apart) and 1 Ba at 2.67 to 2.72 Å. O9 has 3 Ti (1 at 1.92, 1 at 1.96 and 1 at 2.00 Å). O10 has 3 Ti (1 at 1.94, 1 at 1.99 and 1 at 2.07 Å) and 1 Ba at 3.13 Å. The shortest Ti–Ti distance is 2.91 Å and Ba–Ti 3.50 Å.", "Formation energy: −3.390 eV per atom, from bcc Ba (space group Im-3m), ω-Ti (space group P6/mmm; r²SCAN+D3 puts this form 22 meV per atom lower than hcp Ti) and O₂ molecules.", "Magnetism: no moments survive from a start with parallel spins.", "Band gap (r²SCAN+D3): 3.13 eV, direct, at the zone-boundary point k = (0.5, 0, 0). Here k is in the reciprocal axes of the conventional cell."]}, "run_times": {"this_calculation": ["The learned potential PET-MAD, first guess at the structure, which DFT may not use (68 atoms): 26 s on 4 vCPUs (AMD EPYC).", "r²SCAN+D3 single point, 2 runs (68 atoms): 24 s (12 k-points, spin-polarised) and 25 s (48 k-points) on 16 vCPUs (AMD EPYC).", "r²SCAN+D3 relaxation (68 atoms, 12 k-points, 6 steps): 18 s on 16 vCPUs (AMD EPYC).", "r²SCAN+D3 single point with band energies, 2 runs (68 atoms, 12 k-points): 31 s (bands at 46 k-points) and 32 s (bands at 5 k-points) on 16 vCPUs.", "s-dftd3, D3 dispersion energies at several volumes (68 atoms): 1 s on 4 vCPUs (AMD EPYC).", "Together these used 36 vCPU-minutes."]}}